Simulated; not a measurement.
{"formula": "BaSr2AsN", "space_group": "P4/mmm", "property": "orbital make-up of the electronic states", "method": {"name": "r²SCAN+rVV10, with Löwdin's projections of the states", "program": "our DFT code", "known_error": "In our tests on 61 crystals, our DFT code and VASP agreed within 0.05 eV on a centre and 1 point on a share nine times in ten, but another choice of orbitals often changes a share by 10 to 60% of itself, and typically moves a centre by 0.1 eV, or by 0.3 for an early metal's d and 0.7 for a metal's p."}, "notes": ["Our DFT code projects the states on free atoms' orbitals, made orthogonal by Löwdin's method, and our own script averages over energy, so counts and shares are approximate.", "A shell's centre is the mean energy of the middle 80% of its filled states, over all its element's atoms, and its marks are the means around their 10% and 90% points. Its count includes its share of the bonds, so a formally empty shell has one too.", "What a shell has below the lowest energy that is counted, as in the 2s bands of N, O and F, is left out, so its count can be short.", "Energies are from the Fermi level, and states are counted down to −12 eV, or −17 for Ba 5p and As 4s. A shell may have gaps between its marks, so its centre is a mean and needn't be a level. Weight in a distant band can pull a mark far out, and the centre too.", "Densities of states are of both spins, and are converged to about 5%, except beside narrow peaks and in dips. Those at the Fermi level are averaged over about 0.1 eV, so beside a steep edge they take in its tail.", "The rest of the states lies in shells that aren't named, such as most elements' outer s, or in no orbital, as between the atoms. Most metals' empty p shells aren't projected on, so their neighbours' counts and shares take in part of that weight.", "The empty d shells of Ba and Sr are projected on for the shares, and not for the counts.", "The d shells of Ba and Sr are wide enough to take in part of the neighbours' states, so their weight at the Fermi level can be too high.", "These states are calculated without spin–orbit coupling, which would split Ba 5p."], "caution": "The crystal's structure or ground state is in some doubt; see the notes after the results.", "values": {"filled_shells": {"Ba 5p": {"electrons_per_atom": 5.9, "centre_eV": -13.46, "lower_mark_eV": -13.9, "upper_mark_eV": -12.0}, "As 4s": {"electrons_per_atom": 1.8, "centre_eV": -9.98, "lower_mark_eV": -10.1, "upper_mark_eV": -9.9}, "As 4p": {"electrons_per_atom": 4.8, "centre_eV": -1.97, "lower_mark_eV": -2.7, "upper_mark_eV": -1.5}, "N 2p": {"electrons_per_atom": 4.9, "centre_eV": -1.63, "lower_mark_eV": -2.6, "upper_mark_eV": -0.7}}, "states_at_the_fermi_level_per_eV_per_atom": 0.01, "mean_states_per_eV_per_atom_in_ranges_from_the_fermi_level": {"−1.5 to 0 eV": 0.41, "−0.3 to 0 eV": 0.048, "0 to 0.3 eV": 0.017, "0 to 1.5 eV": 0.18}, "shares_at_the_fermi_level_percent": {"N 2p": 58, "Sr 4d": 19, "Ba 5d": 6, "As 4s": 2, "As 4p": 1, "the rest": 14}, "states_at_the_fermi_level_per_eV_per_atom_of_its_element": {"Ba 5d": 0.003, "Sr 4d": 0.005, "As 4s": 0.001, "As 4p": 0.0, "N 2p": 0.029}}, "structure": {"cell": {"a": 5.103, "c": 5.347}, "sites": [["Ba", "1a", 0, 0, 0], ["Sr", "2e", 0, 0.5, 0.5], ["As", "1c", 0.5, 0.5, 0], ["N", "1b", 0, 0, 0.5]], "relaxed_in": "r²SCAN+rVV10", "starting_structure": "a calculated one from the Alexandria database"}, "ground_state": {"method": "r²SCAN+rVV10", "program": "our DFT code", "energy_above_hull_meV_per_atom": 70, "magnetic_order": "none"}, "notes_on_the_results": {"notes": ["Within 1.5 eV of the Fermi level the density of states, per eV and atom and averaged over about 0.1 eV, is highest (1.15) at the lower end of that range. Within 1.5 eV of the Fermi level it is lowest (0.006) at +0.05 eV.", "The remaining notes are on the crystal's structure and ground state.", "The ground state's bands, in r²SCAN+rVV10, touch or overlap only slightly, and that functional can close a real gap."]}, "run_times": {"this_property": ["Our DFT code, r²SCAN+rVV10 single point with density of states, 2 runs (5 atoms, 7×7×7 k-mesh, 2,028-point k-mesh for the density of states): 28 to 54 s each on 4 vCPUs (AMD EPYC).", "Of these, the runs added for the analysis of the shells (methods run: r²SCAN+rVV10) used 3.6 vCPU-minutes.", "Of these, the runs added for the analysis of the Fermi level (methods run: r²SCAN+rVV10) used 1.9 vCPU-minutes.", "A calculation may also rest on runs that weren't added for it."]}}